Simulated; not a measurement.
{"formula": "BaMo(BO3)2", "space_group": "P-1", "property": "lattice thermal conductivity", "of": {"temperature_K": 300}, "method": {"name": "the phonons' Boltzmann equation with three-phonon, four-phonon and isotope scattering but none by spins, and wave-like tunnelling between branches, on forces from r²SCAN+U", "program": "The DFT code, phono3py 4.13 and FourPhonon 1.3, with our own scripts for the force constants", "known_error": "Our test against measurement left out runs that failed such a check."}, "notes": ["The crystal is taken as perfectly ordered, and any mixing of its elements on one kind of site, as in a solid solution, would usually lower the conductivity, and greatly if their masses differ widely.", "The forces are those of the antiferromagnetic state that was calculated, at 0 K. Heat that the spins carry is left out, and so is their scattering of phonons. That scattering would lower the lattice's part, above all where the spins are disordered. In our test at 300 K, MnF₂, MnO and MnTe, and NiO and Fe₂O₃ with a U, came out at 0.7 to 1.4 times their measured conductivities, but Cr₂O₃ at 3.4 times.", "An element's sites are numbered in the order in which the structure lists them.", "Wavevectors q are in the reciprocal axes of the conventional cell.", "The remaining notes are on the crystal's structure and ground state.", "The gap in r²SCAN+U may be too narrow, but a U on Mo or W can also open a gap in a crystal that is really a metal.", "r²SCAN+U can choose the wrong magnetic order, or give one to a crystal that really has none.", "With a U, an order of the d orbitals can distort a crystal far more than it really does."], "caution": "Some of these results are doubtful; see the notes after them.", "structure": {"cell": {"a": 5.026, "b": 5.113, "c": 6.322, "alpha": 91.62, "beta": 111.6, "gamma": 119.34}, "sites": [["Ba", "1a", 0, 0, 0], ["Mo", "1g", 0, 0.5, 0.5], ["B", "2i", 0.462, 0.2264, 0.6999], ["O", "2i", 0.2284, 0.5505, 0.2912], ["O", "2i", 0.2457, 0.3155, 0.7012], ["O", "2i", 0.3977, 0.9395, 0.7209]], "relaxed_in": "r²SCAN+U (U = 2.7 eV on Mo)", "starting_structure": "a calculated one from the Alexandria database"}, "values": {"conductivity_W_per_m_K": null}, "ground_state": {"method": "r²SCAN+U", "program": "dft", "energy_above_hull_meV_per_atom": 29, "magnetic_order": "antiferromagnetic"}, "notes_on_the_results": {"notes": ["The conductivity isn't settled, since the fitted force constants miss the cubic forces by 26.6%, where the limit is 25%. That is a failure of the fit, which in a magnet or a metal can come of the electrons changing their state as the atoms move.", "The solution itself came to 2.30 W/(m K), as a mean over directions. That and the figures below may be far off, and count as no values. The force constants were fitted to the forces in 70 randomly displaced supercells, with Born charges found by perturbation theory with PBEsol+U, on the crystal as relaxed in that, with a U of 4.38 eV on Mo.", "By direction, the solution came to 3.04 W/(m K) along a, 2.83 along b and 1.58 along c, and its principal values are 1.09, 2.78 and 3.05. The lowest lies 5° from the normal to a and b.", "The heat capacity is 2.13 MJ/(m³ K). In displacements as large as classical thermal motion's, the cubic forces are 15% of the harmonic ones. The strongest bonds set that figure, which says little of a loosely held atom. Over all the modes, most of which carry little heat, the phonons' widths are on average 5.1% of their frequencies. Four-phonon collisions make 23% of the scattering of those that carry the heat.", "Half of the heat is carried by phonons below 56 cm⁻¹, and nine tenths below 251, in a spectrum that reaches 1406 and whose widest gap runs from 756 to 980. Half is carried by free paths of over 9.7 nm, in modes that hold 0.99% of the heat capacity. Half is carried by phonons that are faster than 2.8 km/s, and half by those that live longer than 3.7 ps. These medians follow whichever modes still carry the heat, so more scattering can raise them. Those figures are of the mean over directions. In the worst one, half of the heat is carried by modes that hold 0.55% of the heat capacity, and the carriers' velocities have a median component that way of 1.6 km/s, and their lifetimes a median of 4.0 ps. In the best, those are 0.74%, 2.3 km/s and 3.5 ps.", "By frequency, in steps of 50 cm⁻¹ from zero, the shares of the heat are 40, 31, 8, 8, 3, 1, 3 and 2%, with 3% above 400. By branch, counted from the lowest at each wavevector, the first 6 carry 17, 30, 21, 3, 4 and 3%, and the other 24 together 22%.", "These are the 8 modes with the largest shares of the heat on this mesh of 891 wavevectors, each with its number of equivalent wavevectors, its frequency, speed and lifetime, and their joint share: branch 2 at q = (1/11, −1/9, 0), ×2, 30 cm⁻¹, 4.4 km/s, 22 ps, 3.2%; branch 3 at q = (1/11, 0, 0), ×2, 50 cm⁻¹, 6.5 km/s, 10 ps, 2.9%; branch 3 at q = (1/11, 0, −1/9), ×2, 50 cm⁻¹, 6.3 km/s, 9.2 ps, 2.5%; branch 2 at q = (1/11, 0, −1/9), ×2, 29 cm⁻¹, 4.0 km/s, 21 ps, 2.3%; branch 2 at q = (0, 0, 1/9), ×2, 18 cm⁻¹, 4.0 km/s, 24 ps, 2.3%; branch 3 at q = (0, 0, 1/9), ×2, 28 cm⁻¹, 4.5 km/s, 17 ps, 2.1%; branch 2 at q = (0, 1/9, 0), ×2, 30 cm⁻¹, 3.7 km/s, 21 ps, 2.0%; branch 3 at q = (1/11, −1/9, 0), ×2, 55 cm⁻¹, 6.5 km/s, 6.3 ps, 2.0%. The modes nearest Γ also stand for the longer waves that the mesh misses, so their shares, and those of the lowest frequencies, depend on the mesh. The four-phonon rates are sampled at random, so the lifetime and share of a mode that is scattered mostly that way can be far off.", "It would be 31% higher without four-phonon scattering, 1% higher with one isotope of each element, and 1% lower by relaxation times, which treat every collision as resisting the flow. Tunnelling between modes gives 16% of it, or 0.38 W/(m K), which is left out of the shares of the heat above. Our own correction for the longest sound waves, which phono3py's mesh samples poorly, gives 12% of the conductivity. In grains of 100 nm, whose walls scatter every phonon, it is 1.93 W/(m K), or 84% as much. That includes 0.38 W/(m K) of tunnelling, which was calculated again with the walls' scattering added to the modes' widths. Of the heat in those grains, tunnelling aside, half is carried below 63 cm⁻¹ and nine tenths below 309, and the lowest three branches carry 60%. With tunnelling, the conductivity within such a grain is 2.55 W/(m K) along a, 2.36 along b and 1.33 along c. Tunnelling isn't calculated again for the mean values without four-phonon scattering and with one isotope of each element, but is held at 0.38 W/(m K).", "By the fitted force constants, the lowest optical mode at Γ is 95 cm⁻¹, with 49% of its kinetic energy on Ba and 41% on O (21% on O2 and 11% on O1); and the lowest mode of the waves that double the cell, at q = (0, 1/2, 0), is 38 cm⁻¹, with 52% of its kinetic energy on Ba and 46% on O (24% on O1 and 14% on O2). Under 40 cm⁻¹ the fit can be off by tens of cm⁻¹, and can hide a weak instability. A mode can be low because its atoms are heavy, so these shares needn't show which atom is held most loosely.", "At 300 K its phonons are strongly damped. Heat then also shifts their frequencies, which is left out, and can change the value by a third or more.", "A separate calculation of its harmonic spectrum, by frozen waves, found no imaginary mode at its own wavevectors.", "The remaining notes are on the crystal's structure and ground state.", "The crystal's relaxation began in space group R-3 with 10 atoms in the primitive cell, and didn't keep that symmetry."]}, "run_times": {"this_property": ["Drawing of randomly displaced supercells: 3 s on 4 vCPUs (AMD EPYC).", "r²SCAN+U single point, 74 runs (spin-polarised): from 21 s (60 atoms, 2×2×2 k-mesh) to 3.8 min (100 atoms, 2×2×2 k-mesh) on 16 vCPUs, summing to 1.8 h.", "PBEsol+U single point, 4 runs (20 atoms, spin-polarised): from 13 s (24 k-points, light settings) to 21 s (40 k-points) on 4 vCPUs (Intel Xeon), summing to 69 s.", "PBEsol+U single point (20 atoms, 168 k-points, spin-polarised): 21 s on 16 vCPUs (Intel Xeon).", "PBEsol+U search for the lowest filling of the orbitals, 2 runs (20 atoms, 18 k-points, spin-polarised, light settings): 14 to 82 s each on 4 vCPUs (Intel Xeon).", "PBEsol+U relaxation (20 atoms, 40 k-points, spin-polarised, 8 steps): 16 s on 16 vCPUs (Intel Xeon).", "PBEsol+U single point with band energies, 2 runs (20 atoms, 168 k-points, spin-polarised): 14 s (bands at 51 k-points) and 36 s (bands at 138 k-points) on 16 vCPUs.", "PBEsol+U DFPT permittivity and Born charges with their ground state (20 atoms, 80 k-points, further k-points of its own for the field's response, spin-polarised): 64 s on 16 vCPUs (Intel Xeon).", "phono3py and FourPhonon, phonon Boltzmann transport with three-phonon scattering and randomly sampled four-phonon processes, after a fit of force constants to given forces (10 atoms, 891 three-phonon q-points): 8.0 min on 16 vCPUs (Intel Xeon).", "Together these used 32 vCPU-hours."]}}